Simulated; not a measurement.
{"formula": "V2Si", "space_group": "Pnma", "property": "electric field gradients and quadrupole couplings", "method": {"name": "r²SCAN", "program": "dft", "known_error": "In our tests on 74 crystals, none a known magnet or with a U, 83 quadrupole couplings lay typically 10% from the measured ones, but small ones can be far off, and in four salts with nearly degenerate d orbitals Fe's Mössbauer splittings were mostly 1.6 to 3 times too large."}, "notes": ["The gradients are for atoms at rest. Vzz is the tensor's principal value of largest size. A coupling is the size of eQVzz/h, for the isotope's tabulated quadrupole moment Q (Stone, IAEA, INDC(NDS)-0833, 2021). A site's number counts its element's sites in the structure's order.", "The gradients are those of the magnetic state, whose order, uneven filling of the orbitals or slight distortion can give a site a gradient or an asymmetry that the structure's symmetry forbids. Where it makes a site's atoms differ, the largest is given. An NQR line leaves out the hyperfine field of that order, which would split it."], "caution": "Some of these results are doubtful; see the notes after them.", "structure": {"cell": {"a": 6.313, "b": 3.231, "c": 7.825}, "sites": [["V", "4c", 0.0537, 0.25, 0.1751], ["V", "4c", 0.1315, 0.25, 0.5657], ["Si", "4c", 0.2409, 0.25, 0.864]], "relaxed_in": "r²SCAN", "starting_structure": "a calculated one from the Alexandria database"}, "values": {"sites": {"V1": {"Vzz_1e21_V_per_m2": 2.1, "asymmetry": 0.13, "Vzz_axis": "at 58° to its shortest bond (to Si)", "isotope": "51V", "quadrupole_coupling_size_MHz": 2.64, "highest_NQR_line_MHz": 0.565}, "V2": {"Vzz_1e21_V_per_m2": -2.35, "asymmetry": 0.72, "Vzz_axis": "at 78° to its shortest bond (to Si)", "isotope": "51V", "quadrupole_coupling_size_MHz": 2.96, "highest_NQR_line_MHz": 0.598}, "Si": {"Vzz_1e21_V_per_m2": -2.51, "asymmetry": 0.42}}}, "ground_state": {"method": "r²SCAN", "program": "dft", "energy_above_hull_meV_per_atom": 40, "magnetic_order": "antiferromagnetic"}, "notes_on_the_results": {"notes": ["By Löwdin's projections, V1's d orbitals hold 4.03 electrons, and dxy + dx²−y² − (dxz + dyz)/2 − dz² is +0.08, with z along the axis of Vzz; V2's d orbitals hold 4.08 electrons, and dxy + dx²−y² − (dxz + dyz)/2 − dz² is −0.06, with z along the axis of Vzz. These counts move charge from anions to cations, so they compare only between sites with like neighbours, and to about 0.03 electron. A positive imbalance makes Vzz more positive, but uneven p orbitals, which aren't counted, often outweigh it.", "At Si, a coarser mesh of k-points may change the gradient by up to a quarter, or by 0.04 × 10²¹ V/m² where it is small.", "The remaining notes are on the crystal's structure and ground state.", "DFT often gives a metal weak moments that the real one lacks, so this one's may not be real."]}, "run_times": {"this_property": ["r²SCAN single point with electric field gradients, 2 runs (12 atoms, spin-polarised): 63 s (600 k-points) and 99 s (1,176 k-points) on 16 vCPUs (AMD EPYC).", "r²SCAN single point (12 atoms, 600 k-points, spin-polarised): 50 s on 16 vCPUs (AMD EPYC).", "Together these used 57 vCPU-minutes."]}}